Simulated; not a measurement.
{"conductor": "CoAl (CsCl type)", "space_group": "Pm-3m (221)", "shape": "a free-standing (110) film", "atoms_in_the_bare_cut's_repeat": "Al9Co9", "nominal_thickness_nm_at_PBEsol's_lattice": 1.8, "series": ["The (110) films of CoAl (CsCl type)", "Conductors' bare films of about 1.8 nm in thickness"], "about": "The ballistic conductance counts the channels that are open along the current, with the atoms at rest. It's the most that this perfect periodic structure could pass, with ideal contacts, and isn't a resistivity: a real line conducts far less once it's longer than a mean free path, and roughness can scatter its surface's states most.", "method": "Plane-wave PAW DFT in VASP, in PBEsol, r²SCAN and RPBE, at 450 eV, with the datasets Al and Co, about 15 Å of vacuum and no dipole correction. The structure is PBEsol's, and in r²SCAN and RPBE it's scaled evenly to that method's own bulk volume, without being relaxed again. The self-consistent run, which gives the work function, has a Gaussian smearing of 0.06 eV, and k-points that span 60 Å or more. In its fixed potential we took the bands and their slopes at 1544 k-points in PBEsol, on a mesh that is 3 times as fine near the Fermi level. Our own script then continued each level linearly across its cell of that mesh, found the chemical potential at 300 K, and averaged the number of open channels over the electrons' energies. The bulk's values are calculated likewise, along the same direction. The nominal thickness is that of a layer that holds the conductor's atoms at the bulk's mean volume for an atom. The excess energy is at 0 K, over as much of the bulk crystal as its atoms make. 1 fΩ m² is 10⁻¹⁵ Ω m², and one quantum is 77.5 µS.", "structure_found_by": "It's a flat cut through the crystal. It keeps PBEsol's bulk lattice along its plane, in the shortest repeat. PBEsol relaxed all its atoms, both as cut and from a shaken start with no symmetry. The shaken one ended no lower, to within 7 meV, so PBEsol then relaxed the other. Longer repeats and other packings weren't searched, so it needn't be the lowest form, and a real film might reconstruct or break up. PBEsol's relaxation has 0.1 eV of smearing, and k-points that span 40 Å or more. With those it also tried a start with parallel moments and one with mixed signs. No moment of 0.1 μB stayed that lowers the cell by 3 meV, so the final runs start with no spin.", "tests": "Our sums gave free electrons' exact conductance within 1% in one, two and three dimensions, but they can miscount at a node or a small gap, usually upwards, unless the mesh there is very fine. Several metals' bulk conductances are within about 1% of those that a second code, our DFT code, gave by another method, and CoSi's and CuAl2's within 3%. A finer mesh moved most tested bulks' by at most about 1%. In seven films, of Cu, Ru, Mo, NiAl, MoP, CoSi and NbAs, a cutoff of 600 eV, 5 Å more vacuum, denser k-points or a finer mesh for the bands moved r²SCAN's conductance by at most 1.1%, its excess energy by 0.4% and its work function by 0.03 eV (0.7%). ", "lab_check": "The conductance hasn't been checked against measurements. The work functions missed our check, on 24 clean faces of ten elements, in films of 1.5 nm or more, against Derry, Kern and Worth's recommended values (as arXiv:1902.07811 quotes them). On average r²SCAN's were 0.28 eV (5.9%) off, PBEsol's 0.20 eV (4.2%) and RPBE's 0.41 eV (8.7%), mostly too low, where our mark was 5%. Their changes between faces were 38 to 43% off, against a mark of 35%, though about 89% had the right sign.", "results": {"PBEsol": {"ballistic_conductance_along": {"[001]": {"in_quanta_of_2e2_over_h_per_nm_of_width": 12.8, "per_area_of_the_cross_section_per_fOhm_m2": 0.554, "the_bulk's_per_fOhm_m2": 0.486, "over_the_bulk's": 1.14, "quanta_with_the_chemical_potential_shifted_by_eV": {"-0.2": 14.7, "-0.1": 13.7, "+0.1": 13.7, "+0.2": 14.8}, "conductivity_over_the_bulk's_if_all_states_had_one_lifetime": 0.886}, "[1-10]": {"in_quanta_of_2e2_over_h_per_nm_of_width": 7.97, "per_area_of_the_cross_section_per_fOhm_m2": 0.344, "the_bulk's_per_fOhm_m2": 0.436, "over_the_bulk's": 0.788, "quanta_with_the_chemical_potential_shifted_by_eV": {"-0.2": 10.8, "-0.1": 8.87, "+0.1": 9.48, "+0.2": 12.6}, "conductivity_over_the_bulk's_if_all_states_had_one_lifetime": 0.662}}, "density_of_states_at_the_chemical_potential_per_eV_and_atom_of_the_conductor": 0.393, "the_bulk's_density_of_states": 0.343, "work_function_eV": 4.95, "excess_energy_eV_per_atom": 0.188, "excess_energy_per_nominal_surface_J_m2": 2.4}, "r²SCAN": {"lengths_scaled_by": 0.9994, "ballistic_conductance_along": {"[001]": {"in_quanta_of_2e2_over_h_per_nm_of_width": 12.3, "per_area_of_the_cross_section_per_fOhm_m2": 0.53, "the_bulk's_per_fOhm_m2": 0.416, "over_the_bulk's": 1.27, "quanta_with_the_chemical_potential_shifted_by_eV": {"-0.2": 13.6, "-0.1": 12.8, "+0.1": 12.6, "+0.2": 14.1}, "conductivity_over_the_bulk's_if_all_states_had_one_lifetime": 0.974}, "[1-10]": {"in_quanta_of_2e2_over_h_per_nm_of_width": 7.44, "per_area_of_the_cross_section_per_fOhm_m2": 0.321, "the_bulk's_per_fOhm_m2": 0.379, "over_the_bulk's": 0.846, "quanta_with_the_chemical_potential_shifted_by_eV": {"-0.2": 10.1, "-0.1": 8.92, "+0.1": 7.8, "+0.2": 10.0}, "conductivity_over_the_bulk's_if_all_states_had_one_lifetime": 0.671}}, "density_of_states_at_the_chemical_potential_per_eV_and_atom_of_the_conductor": 0.387, "the_bulk's_density_of_states": 0.299, "work_function_eV": 4.94, "excess_energy_eV_per_atom": 0.19, "excess_energy_per_nominal_surface_J_m2": 2.43}, "RPBE": {"lengths_scaled_by": 1.0172, "ballistic_conductance_along": {"[001]": {"in_quanta_of_2e2_over_h_per_nm_of_width": 12.5, "per_area_of_the_cross_section_per_fOhm_m2": 0.53, "the_bulk's_per_fOhm_m2": 0.467, "over_the_bulk's": 1.13, "quanta_with_the_chemical_potential_shifted_by_eV": {"-0.2": 14.3, "-0.1": 13.4, "+0.1": 13.6, "+0.2": 14.8}, "conductivity_over_the_bulk's_if_all_states_had_one_lifetime": 0.88}, "[1-10]": {"in_quanta_of_2e2_over_h_per_nm_of_width": 7.82, "per_area_of_the_cross_section_per_fOhm_m2": 0.331, "the_bulk's_per_fOhm_m2": 0.419, "over_the_bulk's": 0.791, "quanta_with_the_chemical_potential_shifted_by_eV": {"-0.2": 10.8, "-0.1": 9.09, "+0.1": 9.39, "+0.2": 12.6}, "conductivity_over_the_bulk's_if_all_states_had_one_lifetime": 0.659}}, "density_of_states_at_the_chemical_potential_per_eV_and_atom_of_the_conductor": 0.425, "the_bulk's_density_of_states": 0.374, "work_function_eV": 4.73, "excess_energy_eV_per_atom": 0.159, "excess_energy_per_nominal_surface_J_m2": 1.96}}, "agreement_on_the_conductance_per_area": {"[001]": {"range_across_methods_as_percent_of_their_mean": 4, "it_is": "above the bulk's in every method"}, "[1-10]": {"range_across_methods_as_percent_of_their_mean": 7, "it_is": "below the bulk's in every method"}}, "inside_the_film": {"about": "In PBEsol. The shares of the conductance along [001] weigh each state by its projections on the atoms' spheres, which favour d orbitals.", "layers": 9, "spacings_of_the_top_layers_in_the_bulk_and_here_A": [[1.996, 2.013], [1.996, 1.991], [1.996, 1.996]], "percent_of_the_conductance_by_layer_from_the_top": [["AlCo", 20.8], ["AlCo", 10.5], ["AlCo", 7.9], ["AlCo", 7.0], ["AlCo", 7.3], ["AlCo", 7.0], ["AlCo", 7.9], ["AlCo", 10.5], ["AlCo", 20.8]]}, "structure_in_PBEsol": {"repeat_A": [[2.8232, 0.0, 0.0], [0.0, 3.9926, 0.0]], "currents'_directions": {"[001]": [1.0, 0.0, 0.0], "[1-10]": [0.0, 1.0, 0.0]}, "atoms_A": [["Al", 1.412, 1.996, 7.407], ["Co", 0.0, 0.0, 7.604], ["Al", 1.412, 0.0, 9.508], ["Co", 0.0, 1.996, 9.529], ["Al", 1.412, 1.996, 11.498], ["Co", 0.0, 0.0, 11.521], ["Al", 1.412, 0.0, 13.501], ["Co", 0.0, 1.996, 13.51], ["Al", 1.412, 1.996, 15.5], ["Co", 0.0, 0.0, 15.5], ["Al", 1.412, 0.0, 17.499], ["Co", 0.0, 1.996, 17.49], ["Al", 1.412, 1.996, 19.502], ["Co", 0.0, 0.0, 19.479], ["Al", 1.412, 0.0, 21.492], ["Co", 0.0, 1.996, 21.471], ["Al", 1.412, 1.996, 23.593], ["Co", 0.0, 0.0, 23.396]]}, "run_times": ["PBEsol relaxation of a bulk crystal, in VASP (2 atoms): 5 s on 16 vCPUs (AMD EPYC).", "PBEsol bands of a bulk crystal, in VASP (2 atoms): 82 s on 16 vCPUs (AMD EPYC).", "r²SCAN relaxation of a bulk crystal, in VASP, 2 runs (2 atoms): 16 to 30 s each on 16 vCPUs (AMD EPYC).", "r²SCAN bands of a bulk crystal, in VASP (2 atoms): 194 s on 16 vCPUs (AMD EPYC).", "RPBE relaxation of a bulk crystal, in VASP, 2 runs (2 atoms): 6 to 12 s each on 16 vCPUs (AMD EPYC).", "RPBE bands of a bulk crystal, in VASP (2 atoms): 70 s on 16 vCPUs (AMD EPYC).", "PBEsol relaxation of a film, in VASP, 3 runs (18 atoms): 220 to 733 s each on 16 vCPUs (AMD EPYC).", "PBEsol single point of a film, in VASP, 2 runs (18 atoms): 626 to 647 s each on 16 vCPUs (AMD EPYC, Intel Xeon).", "PBEsol bands of a film, in VASP (18 atoms): 4,016 s on 16 vCPUs (Intel Xeon).", "PBEsol single point of a bulk crystal, in VASP (2 atoms): 19 s on 16 vCPUs (AMD EPYC).", "r²SCAN bands of a film, in VASP (18 atoms): 7,604 s on 16 vCPUs (Intel Xeon).", "r²SCAN single point of a bulk crystal, in VASP (2 atoms): 67 s on 16 vCPUs (AMD EPYC).", "RPBE bands of a film, in VASP (18 atoms): 6,754 s on 16 vCPUs (Intel Xeon).", "RPBE single point of a bulk crystal, in VASP (2 atoms): 67 s on 16 vCPUs (AMD EPYC)."]}